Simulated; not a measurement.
{"formula": "MgTi5Pd6", "space_group": "Immm", "property": "orbital make-up of the electronic states", "method": {"name": "r²SCAN, with Löwdin's projections of the states", "program": "our DFT code", "known_error": "In our tests on 61 crystals, our DFT code and VASP agreed within 0.05 eV on a centre and 1 point on a share nine times in ten, but another choice of orbitals often changes a share by 10 to 60% of itself, and typically moves a centre by 0.1 eV, or by 0.3 for an early metal's d and 0.7 for a metal's p."}, "notes": ["Our DFT code projects the states on free atoms' orbitals, made orthogonal by Löwdin's method, and our own script averages over energy, so counts and shares are approximate.", "A shell's centre is the mean energy of the middle 80% of its filled states, over all its element's atoms, and its marks are the means around their 10% and 90% points. Its count includes its share of the bonds, so a formally empty shell has one too.", "Energies are from the Fermi level, and states are counted down to −12 eV, or −17 for Ti 3d. A shell may have gaps between its marks, so its centre is a mean and needn't be a level. Weight in a distant band can pull a mark far out, and the centre too.", "Densities of states are of both spins, and are converged to about 5%, except beside narrow peaks and in dips. Those at the Fermi level are averaged over about 0.1 eV, so beside a steep edge they take in its tail.", "The rest of the states lies in shells that aren't named, such as most elements' outer s, or in no orbital, as between the atoms. Most metals' empty p shells aren't projected on, so their neighbours' counts and shares take in part of that weight.", "The remaining notes are on the crystal's structure and ground state.", "r²SCAN can give a metal moments that are too large, or that the real one lacks, and can choose the wrong order."], "structure": {"cell": {"a": 4.115, "b": 7.384, "c": 12.249}, "sites": [["Mg", "2a", 0, 0, 0], ["Ti", "2d", 0.5, 0, 0.5], ["Ti", "4i", 0, 0, 0.3435], ["Ti", "4j", 0.5, 0, 0.1805], ["Pd", "4h", 0, 0.2664, 0.5], ["Pd", "8l", 0, 0.2414, 0.168]], "relaxed_in": "r²SCAN", "starting_structure": "a calculated one from the Alexandria database"}, "values": {"filled_shells": {"Ti 3d": {"electrons_per_atom": 2.8, "centre_eV": -1.9, "lower_mark_eV": -4.8, "upper_mark_eV": -0.2}, "Pd 4d": {"electrons_per_atom": 9.3, "centre_eV": -3.86, "lower_mark_eV": -5.1, "upper_mark_eV": -2.4}}, "states_at_the_fermi_level_per_eV_per_atom": 0.77, "mean_states_per_eV_per_atom_in_ranges_from_the_fermi_level": {"−1.5 to 0 eV": 0.69, "−0.3 to 0 eV": 0.71, "0 to 0.3 eV": 0.82, "0 to 1.5 eV": 1.06}, "shares_at_the_fermi_level_percent": {"Ti 3d": 67, "Pd 4d": 18, "the rest": 14}, "states_at_the_fermi_level_per_eV_per_atom_of_its_element": {"Ti 3d": 1.25, "Pd 4d": 0.28}}, "ground_state": {"method": "r²SCAN", "program": "our DFT code", "energy_above_hull_meV_per_atom": 30, "magnetic_order": "antiferromagnetic"}, "notes_on_the_results": {"notes": ["Within 1.5 eV of the Fermi level the density of states, per eV and atom and averaged over about 0.1 eV, is highest (1.34) at +0.70 eV. Within 1.5 eV of the Fermi level it is lowest (0.43) at the lower end of that range."]}, "run_times": {"this_property": ["Our DFT code, r²SCAN single point with density of states (24 atoms, 135 k-points, 864-point k-mesh for the density of states, spin-polarised): 2.4 min on 16 vCPUs (AMD EPYC)."]}}